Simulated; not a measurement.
{"formula": "MgTi2CoIr2Al2", "space_group": "P-4m2", "property": "orbital make-up of the electronic states", "method": {"name": "r²SCAN, with Löwdin's projections of the states", "program": "our DFT code", "known_error": "In our tests on 61 crystals, our DFT code and VASP agreed within 0.05 eV on a centre and 1 point on a share nine times in ten, but another choice of orbitals often changes a share by 10 to 60% of itself, and typically moves a centre by 0.1 eV, or by 0.3 for an early metal's d and 0.7 for a metal's p."}, "notes": ["Our DFT code projects the states on free atoms' orbitals, made orthogonal by Löwdin's method, and our own script averages over energy, so counts and shares are approximate.", "A shell's centre is the mean energy of the middle 80% of its filled states, over all its element's atoms, and its marks are the means around their 10% and 90% points. Its count includes its share of the bonds, so a formally empty shell has one too.", "Energies are from the Fermi level, and states are counted down to −12 eV, or −17 for Ti 3d and Al 3p. A shell may have gaps between its marks, so its centre is a mean and needn't be a level. Weight in a distant band can pull a mark far out, and the centre too.", "Densities of states are of both spins, and are converged to about 5%, except beside narrow peaks and in dips. Those at the Fermi level are averaged over about 0.1 eV, so beside a steep edge they take in its tail.", "The rest of the states lies in shells that aren't named, such as most elements' outer s, or in no orbital, as between the atoms. Most metals' empty p shells aren't projected on, so their neighbours' counts and shares take in part of that weight.", "These states are calculated without spin–orbit coupling, which would split Ir 5d.", "The remaining notes are on the crystal's structure and ground state.", "r²SCAN puts the magnetic metals Cr, Fe and Co too low in energy beside many of their compounds, so one that has been made can seem unstable, most of all where that element is among its competing phases.", "r²SCAN can give a metal moments that are too large, or that the real one lacks, and can choose the wrong order."], "structure": {"cell": {"a": 4.31, "c": 6.158}, "sites": [["Mg", "1a", 0, 0, 0], ["Ti", "2g", 0, 0.5, 0.2609], ["Co", "1c", 0.5, 0.5, 0.5], ["Ir", "1b", 0.5, 0.5, 0], ["Ir", "1d", 0, 0, 0.5], ["Al", "2g", 0, 0.5, 0.7382]], "relaxed_in": "r²SCAN", "starting_structure": "a calculated one from the Open Quantum Materials Database"}, "values": {"filled_shells": {"Ti 3d": {"electrons_per_atom": 3.0, "centre_eV": -2.26, "lower_mark_eV": -5.0, "upper_mark_eV": -0.4}, "Co 3d": {"electrons_per_atom": 7.8, "centre_eV": -2.25, "lower_mark_eV": -4.1, "upper_mark_eV": -1.0}, "Ir 5d": {"electrons_per_atom": 8.1, "centre_eV": -3.34, "lower_mark_eV": -5.0, "upper_mark_eV": -1.7}, "Al 3p": {"electrons_per_atom": 2.7, "centre_eV": -3.48, "lower_mark_eV": -6.2, "upper_mark_eV": -0.7}}, "states_at_the_fermi_level_per_eV_per_atom": 0.42, "mean_states_per_eV_per_atom_in_ranges_from_the_fermi_level": {"−1.5 to 0 eV": 0.66, "−0.3 to 0 eV": 0.5, "0 to 0.3 eV": 0.29, "0 to 1.5 eV": 0.43}, "shares_at_the_fermi_level_percent": {"Ti 3d": 45, "Al 3p": 16, "Co 3d": 15, "Ir 5d": 14, "the rest": 10}, "states_at_the_fermi_level_per_eV_per_atom_of_its_element": {"Ti 3d": 0.75, "Co 3d": 0.49, "Ir 5d": 0.24, "Al 3p": 0.27}}, "ground_state": {"method": "r²SCAN", "program": "our DFT code", "energy_above_hull_meV_per_atom": 38, "magnetic_order": "antiferromagnetic"}, "notes_on_the_results": {"notes": ["Within 1.5 eV of the Fermi level the density of states, per eV and atom and averaged over about 0.1 eV, is highest (1.60) at +1.45 eV. Unaveraged, it is under 0.002, as in a gap or a very light band, from about +0.59 to +0.84 eV."]}, "run_times": {"this_property": ["Our DFT code, r²SCAN single point with density of states (16 atoms, 6×6×6 k-mesh, 11×11×11 k-mesh for the density of states, spin-polarised): 2.1 min on 16 vCPUs (AMD EPYC)."]}}